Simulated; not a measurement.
{"formula": "Y3Au2Al4", "space_group": "C2/m", "property": "orbital make-up of the electronic states", "method": {"name": "r²SCAN, with Löwdin's projections of the states", "program": "our DFT code", "known_error": "In our tests on 61 crystals, our DFT code and VASP agreed within 0.05 eV on a centre and 1 point on a share nine times in ten, but another choice of orbitals often changes a share by 10 to 60% of itself, and typically moves a centre by 0.1 eV, or by 0.3 for an early metal's d and 0.7 for a metal's p."}, "notes": ["Our DFT code projects the states on free atoms' orbitals, made orthogonal by Löwdin's method, and our own script averages over energy, so counts and shares are approximate.", "A shell's centre is the mean energy of the middle 80% of its filled states, over all its element's atoms, and its marks are the means around their 10% and 90% points. Its count includes its share of the bonds, so a formally empty shell has one too.", "Energies are from the Fermi level, and states are counted down to −12 eV, or −17 for Y 4d and Al 3p. A shell may have gaps between its marks, so its centre is a mean and needn't be a level. Weight in a distant band can pull a mark far out, and the centre too.", "Densities of states are of both spins, and are converged to about 5%, except beside narrow peaks and in dips. Those at the Fermi level are averaged over about 0.1 eV, so beside a steep edge they take in its tail.", "The rest of the states lies in shells that aren't named, such as most elements' outer s, or in no orbital, as between the atoms. Most metals' empty p shells aren't projected on, so their neighbours' counts and shares take in part of that weight.", "The d shell of Y is wide enough to take in part of the neighbours' states, so its weight in the filled states and at the Fermi level can be too high.", "These states are calculated without spin–orbit coupling, which would split Au 5d."], "values": {"filled_shells": {"Y 4d": {"electrons_per_atom": 2.1, "centre_eV": -2.43, "lower_mark_eV": -6.1, "upper_mark_eV": -0.4}, "Au 5d": {"electrons_per_atom": 9.5, "centre_eV": -5.33, "lower_mark_eV": -6.1, "upper_mark_eV": -4.3}, "Al 3p": {"electrons_per_atom": 2.4, "centre_eV": -2.67, "lower_mark_eV": -6.2, "upper_mark_eV": -0.7}}, "states_at_the_fermi_level_per_eV_per_atom": 0.38, "mean_states_per_eV_per_atom_in_ranges_from_the_fermi_level": {"−1.5 to 0 eV": 0.52, "−0.3 to 0 eV": 0.37, "0 to 0.3 eV": 0.48, "0 to 1.5 eV": 0.45}, "shares_at_the_fermi_level_percent": {"Y 4d": 59, "Al 3p": 23, "Au 5d": 4, "the rest": 14}, "states_at_the_fermi_level_per_eV_per_atom_of_its_element": {"Y 4d": 0.67, "Au 5d": 0.068, "Al 3p": 0.2}}, "structure": {"cell": {"a": 10.702, "b": 4.514, "c": 8.556, "beta": 112.43}, "sites": [["Y", "2a", 0, 0, 0], ["Y", "4i", 0.3248, 0, 0.3464], ["Au", "4i", 0.4013, 0, 0.7299], ["Al", "4i", 0.026, 0, 0.3612], ["Al", "4i", 0.2649, 0, 0.9257]], "relaxed_in": "r²SCAN", "starting_structure": "a calculated one from the Alexandria database"}, "ground_state": {"method": "r²SCAN", "program": "our DFT code", "energy_above_hull_meV_per_atom": 35, "magnetic_order": "none"}, "notes_on_the_results": {"notes": ["Within 1.5 eV of the Fermi level the density of states, per eV and atom and averaged over about 0.1 eV, is highest (0.71) at −1.10 eV. Within 1.5 eV of the Fermi level it is lowest (0.37) at +1.25 eV."]}, "run_times": {"this_property": ["Our DFT code, r²SCAN single point with density of states (9 atoms, 9×9×9 k-mesh, 17×17×17 k-mesh for the density of states): 69 s on 16 vCPUs (AMD EPYC)."]}}